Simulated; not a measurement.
{"formula": "C8H24Ge4MnN2S10", "space_group": "I-4", "property": "electric field gradients and quadrupole couplings", "method": {"name": "r²SCAN+rVV10", "program": "dft", "known_error": "In our tests on 74 crystals, none a known magnet or with a U, 83 quadrupole couplings lay typically 10% from the measured ones, but small ones can be far off, and in four salts with nearly degenerate d orbitals Fe's Mössbauer splittings were mostly 1.6 to 3 times too large."}, "notes": ["The gradients are for atoms at rest. Vzz is the tensor's principal value of largest size. A coupling is the size of eQVzz/h, for the isotope's tabulated quadrupole moment Q (Stone, IAEA, INDC(NDS)-0833, 2021). A site's number counts its element's sites in the structure's order.", "The gradients are those of the magnetic state, whose order, uneven filling of the orbitals or slight distortion can give a site a gradient or an asymmetry that the structure's symmetry forbids. Where it makes a site's atoms differ, the largest is given. An NQR line leaves out the hyperfine field of that order, which would split it.", "Our tests had no ²H, and no ¹⁴N in a molecule. Where water or a CH₃, NH₃ or NH₄ group turns, a measured coupling is an average, and can be far smaller.", "The remaining notes are on the crystal's structure and ground state.", "Without a U, the gap in r²SCAN+rVV10 of a compound with moments on an open d shell can be several times too narrow.", "r²SCAN+rVV10 can choose the wrong magnetic order, or give one to a crystal that really has none."], "values": {"sites": {"N1": {"Vzz_1e21_V_per_m2": 0.0}, "N2": {"Vzz_1e21_V_per_m2": 0.073, "asymmetry": 0.0, "isotope": "14N", "quadrupole_coupling_size_MHz": 0.036, "highest_NQR_line_MHz": 0.027}, "H1": {"Vzz_1e21_V_per_m2": 2.73, "asymmetry": 0.11, "isotope": "2H", "quadrupole_coupling_size_MHz": 0.188, "highest_NQR_line_MHz": 0.147}, "H2": {"Vzz_1e21_V_per_m2": 2.66, "asymmetry": 0.1, "isotope": "2H", "quadrupole_coupling_size_MHz": 0.184, "highest_NQR_line_MHz": 0.142}, "H3": {"Vzz_1e21_V_per_m2": 2.62, "asymmetry": 0.11, "isotope": "2H", "quadrupole_coupling_size_MHz": 0.181, "highest_NQR_line_MHz": 0.141}, "H4": {"Vzz_1e21_V_per_m2": 2.65, "asymmetry": 0.1, "isotope": "2H", "quadrupole_coupling_size_MHz": 0.183, "highest_NQR_line_MHz": 0.142}, "H5": {"Vzz_1e21_V_per_m2": 2.67, "asymmetry": 0.1, "isotope": "2H", "quadrupole_coupling_size_MHz": 0.185, "highest_NQR_line_MHz": 0.143}, "H6": {"Vzz_1e21_V_per_m2": 2.68, "asymmetry": 0.11, "isotope": "2H", "quadrupole_coupling_size_MHz": 0.186, "highest_NQR_line_MHz": 0.144}, "Mn": {"Vzz_1e21_V_per_m2": 2.83, "asymmetry": 0.0, "Vzz_axis": "along c", "isotope": "55Mn", "quadrupole_coupling_size_MHz": 22.6, "highest_NQR_line_MHz": 6.77}, "Ge": {"Vzz_1e21_V_per_m2": -5.49, "asymmetry": 0.25, "isotope": "73Ge", "quadrupole_coupling_size_MHz": 26.0, "highest_NQR_line_MHz": 4.31}, "C1": {"Vzz_1e21_V_per_m2": 4.05, "asymmetry": 0.05}, "C2": {"Vzz_1e21_V_per_m2": 4.09, "asymmetry": 0.02}, "S1": {"Vzz_1e21_V_per_m2": -17.6, "asymmetry": 0.5, "isotope": "33S", "quadrupole_coupling_size_MHz": 29.5, "highest_NQR_line_MHz": 15.4}, "S2": {"Vzz_1e21_V_per_m2": -17.2, "asymmetry": 0.48, "isotope": "33S", "quadrupole_coupling_size_MHz": 28.8, "highest_NQR_line_MHz": 14.9}, "S3": {"Vzz_1e21_V_per_m2": 16.5, "asymmetry": 0.26, "isotope": "33S", "quadrupole_coupling_size_MHz": 27.7, "highest_NQR_line_MHz": 14.0}}}, "structure": {"cell": {"a": 9.403, "c": 14.201}, "sites": [["N", "2a", 0, 0, 0], ["N", "2c", 0, 0.5, 0.25], ["H", "8g", 0.0386, 0.1485, 0.1053], ["H", "8g", 0.0812, 0.1392, 0.8967], ["H", "8g", 0.0577, 0.3578, 0.1444], ["H", "8g", 0.0561, 0.7148, 0.2342], ["H", "8g", 0.0974, 0.3723, 0.3532], ["H", "8g", 0.0834, 0.7934, 0.016], ["Mn", "2b", 0, 0, 0.5], ["Ge", "8g", 0.0734, 0.3233, 0.6606], ["C", "8g", 0.0345, 0.6237, 0.189], ["C", "8g", 0.0503, 0.8814, 0.0608], ["S", "4f", 0, 0.5, 0.5659], ["S", "8g", 0.1076, 0.7562, 0.7477], ["S", "8g", 0.1679, 0.1555, 0.5778]], "relaxed_in": "r²SCAN+rVV10", "starting_structure": "a calculated one from the Materials Project"}, "ground_state": {"method": "r²SCAN+rVV10", "program": "dft", "energy_above_hull_meV_per_atom": 52, "magnetic_order": "antiferromagnetic"}, "notes_on_the_results": {"notes": ["By Löwdin's projections, Mn's d orbitals hold 5.33 electrons, and dxy + dx²−y² − (dxz + dyz)/2 − dz² is +0.02, with z along the axis of Vzz. These counts move charge from anions to cations, so they compare only between sites with like neighbours, and to about 0.03 electron. A positive imbalance makes Vzz more positive, but uneven p orbitals, which aren't counted, often outweigh it.", "At N1, Vzz is under 0.005 in size, and is counted as zero.", "The remaining notes are on the crystal's structure and ground state.", "The spins lie 9.4 Å or more apart and hardly couple, so they would be paramagnetic at all but the lowest temperatures."]}, "run_times": {"this_property": ["r²SCAN+rVV10 single point with electric field gradients (98 atoms, 32 k-points, spin-polarised): 1.8 min on 16 vCPUs (AMD EPYC).", "r²SCAN+rVV10 single point (98 atoms, 32 k-points, spin-polarised): 2.3 min on 16 vCPUs (AMD EPYC).", "Together these used 65 vCPU-minutes."]}}